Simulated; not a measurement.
{"formula": "Lu2Zr2O7", "space_group": "C2/m", "property": "electric field gradients and quadrupole couplings", "method": {"name": "r²SCAN", "program": "dft", "known_error": "In our tests on 74 crystals, 83 quadrupole couplings of various elements lay typically 10% from the measured ones, and within 25% four times in five, though small ones can be far off."}, "notes": ["The gradients are for atoms at rest. Vzz is the tensor's principal value of largest size. A coupling is the size of eQVzz/h, for the isotope's tabulated quadrupole moment Q (Stone, IAEA, INDC(NDS)-0833, 2021). A site's number counts its element's sites in the structure's order.", "Spin–orbit coupling is left out, which can move the gradients at and beside Lu. In our tests it moved some heavy elements' by next to nothing, and Bi's in Bi₂Se₃ by over half.", "The remaining notes are on the crystal's structure and ground state.", "The gap in r²SCAN is typically 20 to 30% too narrow, by our tests."], "caution": "Some of these results are doubtful; see the notes after them.", "structure": {"cell": {"a": 6.856, "b": 9.274, "c": 5.538, "beta": 100}, "sites": [["Lu", "4g", 0, 0.3102, 0], ["Zr", "4i", 0.2572, 0, 0.3993], ["O", "2c", 0, 0, 0.5], ["O", "4i", 0.4422, 0, 0.7356], ["O", "8j", 0.2323, 0.1775, 0.1991]], "relaxed_in": "r²SCAN", "starting_structure": "a calculated one from the Alexandria database"}, "values": {"sites": {"Lu": {"Vzz_1e21_V_per_m2": -16.7, "asymmetry": 0.34, "isotope": "175Lu", "quadrupole_coupling_size_MHz": 1413, "highest_NQR_line_MHz": 299}, "Zr": {"Vzz_1e21_V_per_m2": -5.19, "asymmetry": 0.55, "isotope": "91Zr", "quadrupole_coupling_size_MHz": 22.1, "highest_NQR_line_MHz": 6.29}, "O1": {"Vzz_1e21_V_per_m2": -1.93, "asymmetry": 0.46, "Vzz_axis": "towards a neighbouring Zr", "isotope": "17O", "quadrupole_coupling_size_MHz": 1.19, "highest_NQR_line_MHz": 0.344}, "O2": {"Vzz_1e21_V_per_m2": -1.13, "asymmetry": 0.72, "Vzz_axis": "along a", "isotope": "17O", "quadrupole_coupling_size_MHz": 0.699, "highest_NQR_line_MHz": 0.193}, "O3": {"Vzz_1e21_V_per_m2": 1.16, "asymmetry": 0.9, "Vzz_axis": "at 74° to its shortest bond (to Zr)", "isotope": "17O", "quadrupole_coupling_size_MHz": 0.721, "highest_NQR_line_MHz": 0.194}}}, "ground_state": {"method": "r²SCAN", "program": "dft", "energy_above_hull_meV_per_atom": 133, "magnetic_order": "none"}, "notes_on_the_results": {"notes": ["By Löwdin's projections, O1's p orbital along the axis of Vzz holds 1.62 electrons, and the two across it 1.67 each on average; O2's p orbital along the axis of Vzz holds 1.69 electrons, and the two across it 1.67 each on average; O3's p orbital along the axis of Vzz holds 1.68 electrons, and the two across it 1.66 each on average. These counts move charge from anions to cations, so they compare only between sites with like neighbours, and to about 0.03 electron. In our tests an imbalance of under 0.2 electron followed the gradient poorly.", "Where the asymmetry is near 1, Vzz's sign and axis say little.", "The remaining notes are on the crystal's structure and ground state.", "Another structure of this formula, one built by analogy with a form of Gd₂Zr₂O₇, in space group Fd-3m, lies 26 meV per atom below the crystal."]}, "run_times": {"this_property": ["r²SCAN single point with electric field gradients (11 atoms, 240 k-points): 16 s on 4 vCPUs (AMD EPYC).", "r²SCAN single point (11 atoms, 240 k-points): 25 s on 4 vCPUs (AMD EPYC).", "Together these used 2.7 vCPU-minutes."]}}